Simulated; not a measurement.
{"material": "amorphous SiO₂/largely crystalline HfO₂ with an oxide layer of Ba, at 3.6×10¹⁴ cations/cm²", "family": "thinner and thicker dipole layers between amorphous silica and largely crystalline hafnia", "design": {"dopant": "Ba", "codopant": null, "share": 50, "cations": 4}, "added_cations_1e14_per_cm2": {"Ba": 3.63}, "method": "Learned potentials made this structure. NEP89 quenched the two films, and PET-MAD relaxed them, and then, with every mass set to 25 u, melted the middle of the stack at 5000 K, held it at 3200 K for 4.5 ps, cooled it to 1400 K in 9 ps and then to 100 K, and relaxed it. r²SCAN at 500 eV (PAW, Γ point, dipole correction) then relaxed it for up to 12 steps, towards 0.12 eV/Å. Atoms tagged 0 stayed where the potentials put them, and those tagged 2 moved as one body. The undoped stacks' and crystalline oxides' values were calculated beforehand in the DFT code, with the same PAW files. A threshold shift is the vacuum step of a blank, which is the same stack with a layer of HfO₂, less this stack's. The blank's layer has as many cations as this one. What HSE06 adds to the blank is taken from a blank with eight. No cell was tested for whether bonds still join the silica to the hafnia.", "check_against_measurements": "At this dose the method failed its check. With La, Al and Y, mean shifts from the blank were 0.165 V off, where predicting no shift gives 0.166, though the three came out in the measured order. From the stack with no layer, which wasn't the check's zero, they were 0.05 V off. The measured values were interpolated or scaled from other doses, and the other elements and quantities are unchecked at this one. No measured shift was compared for Ba.", "limits": "There is no silicon channel, gate metal or fixed charge, and the layer was put at the interface by hand. The potentials have no explicit long-range electrostatics. PET-MAD's energies favour large dipoles more than r²SCAN's do, so it probably exaggerates differences between layers. The slab's free faces can set its gap. The melt's height is fixed by an assumed volume for each oxide, which the added thickness mostly repeats.", "note": "This is one small glass. Its step scatters from glass to glass by 0.6 to 1.2 V, depending on the layer, so only the mean of many is a prediction. A state's shares are as the DFT code divides it among the atoms, and another division would give other shares.", "zero_of_the_shifts": "The blank only adds HfO₂ to HfO₂, which should shift nothing, yet its vacuum step lies 0.21 ± 0.05 V from that of the stack with no layer, for an unknown cause. So the zero of these shifts is unsure by about that much, and those from the blank were mostly more negative than the measured ones.", "threshold_shift_of_all_cells_V": {"mean": -0.871, "standard_error": 0.087, "cells": 127, "mean_from_the_stack_with_no_layer": -0.658}, "r2SCAN": {"vacuum_step_hafnia_less_silica_eV": -0.737, "slab_gap_eV": 4.113, "highest_filled_state_shares": {"O": 0.94, "Si": 0.04, "Hf": 0.01, "Ba": 0.01}, "lowest_empty_state_shares": {"O": 0.6, "Si": 0.06, "Hf": 0.16, "Ba": 0.19}, "threshold_shift_V": -0.773, "largest_force_left_eV_per_angstrom": 0.116, "dopants": {"Ba": {"effective_coordination_number": 5.03, "oxygen_bond_angstrom": 2.666, "share_of_its_oxygens_on_Si": 0.47, "share_of_its_oxygens_on_Hf": 0.67}}, "Si_O_Si_bridges": 45, "oxygens_on_one_Si": 6, "O_O_bonds": 0}, "structure_from_the_learned_potentials": {"cell_angstrom": [10.5, 10.5, 28.0], "elements": "O O O O O O Si O Si Si Si O O O O O Si Si Si O O O O O O Si Si Si O O O Si O O O O Si O O O O Si O O O O Si Si O O Si Si O O Si O O O O O Si Si Si Si O O O Si O O O Si O O Hf O O Hf O Hf O O O Hf O Hf O O O O Hf O Hf Hf Hf Hf O O O O O O Hf O O O Hf O Hf O O O O Hf O O Hf Hf O O O Hf O O Hf O Hf O O O Hf Hf O O O Hf Hf O O O O Hf O O Ba O O O Ba Ba O Ba", "tags": "10111001101101000101001001100010000101111001000010001111001111100101010121112212222122111221211121121122211112112222121221122112211122122111222111111111", "positions_angstrom": [[7.903, 2.678, 9.642], [5.072, 6.774, 6.398], [5.808, 5.877, 9.714], [9.51, 6.245, 12.488], [1.466, 8.14, 11.758], [7.881, 7.636, 6.061], [1.552, 8.604, 6.403], [5.945, 8.322, 10.805], [4.251, 5.482, 9.72], [4.148, 9.952, 6.236], [8.452, 0.166, 11.52], [6.047, 4.334, 15.782], [2.979, 3.093, 6.305], [3.631, 2.021, 12.26], [3.766, 5.393, 8.128], [9.77, 1.144, 8.492], [4.413, 2.364, 6.536], [5.93, 8.977, 12.295], [8.202, 1.289, 8.896], [4.159, 4.107, 10.642], [1.189, 4.68, 7.887], [5.832, 3.13, 6.228], [1.945, 0.114, 12.101], [2.469, 7.542, 7.268], [9.342, 5.638, 5.339], [1.943, 6.649, 11.125], [3.517, 0.463, 11.776], [9.357, 4.074, 5.786], [6.7, 7.83, 8.252], [0.802, 9.751, 7.267], [3.481, 6.643, 10.549], [0.252, 5.694, 8.748], [4.373, 0.968, 5.688], [9.897, 6.681, 7.747], [2.63, 5.498, 5.805], [8.074, 6.868, 10.381], [3.447, 0.871, 8.69], [8.579, 1.75, 11.96], [0.74, 9.834, 9.823], [6.108, 2.504, 11.491], [1.141, 6.626, 9.716], [7.42, 2.819, 6.508], [1.883, 1.278, 8.506], [4.952, 3.897, 13.331], [0.444, 3.66, 5.698], [4.423, 2.023, 8.125], [1.805, 4.212, 6.43], [0.62, 0.262, 8.506], [7.217, 10.058, 12.341], [3.784, 10.035, 7.828], [9.432, 7.019, 6.207], [6.34, 7.835, 6.675], [4.572, 9.932, 12.436], [9.791, 4.997, 9.889], [6.642, 7.264, 9.776], [1.808, 5.594, 12.303], [8.34, 2.939, 5.1], [7.462, 1.465, 7.442], [6.197, 8.098, 13.584], [3.787, 0.484, 10.2], [4.711, 3.205, 11.887], [8.926, 5.678, 11.131], [4.869, 3.569, 14.964], [3.541, 6.37, 6.853], [8.438, 3.956, 7.184], [7.99, 0.068, 9.95], [2.795, 9.296, 5.53], [7.648, 2.904, 11.21], [5.598, 9.187, 6.11], [9.85, 9.929, 11.965], [0.24, 7.899, 5.664], [0.865, 9.601, 11.395], [7.727, 3.142, 20.882], [0.757, 10.197, 17.232], [2.14, 6.666, 18.742], [0.786, 6.762, 17.123], [7.726, 10.143, 20.882], [3.888, 1.389, 21.379], [10.306, 4.904, 15.304], [1.223, 6.638, 22.474], [7.77, 1.391, 22.839], [10.255, 6.64, 21.08], [10.254, 3.139, 21.082], [7.626, 3.213, 18.804], [2.518, 4.888, 22.85], [1.223, 3.138, 22.474], [1.116, 1.409, 19.156], [3.546, 10.055, 17.211], [8.857, 1.4, 19.295], [7.77, 4.89, 22.837], [6.477, 3.137, 22.469], [3.607, 8.41, 19.269], [9.14, 4.889, 21.366], [2.334, 3.15, 18.749], [4.708, 5.108, 17.29], [7.443, 10.172, 18.744], [0.077, 1.388, 22.895], [8.917, 3.09, 17.276], [8.766, 10.368, 17.269], [5.331, 1.387, 22.9], [6.067, 10.002, 17.078], [4.902, 1.972, 15.367], [1.223, 10.137, 22.475], [0.076, 4.889, 22.896], [2.477, 6.642, 20.893], [4.0, 3.126, 17.587], [10.189, 4.88, 17.27], [8.854, 4.888, 19.255], [4.743, 1.238, 17.335], [10.253, 10.138, 21.083], [8.747, 6.44, 17.235], [3.64, 1.251, 19.185], [5.001, 10.138, 21.087], [6.477, 6.637, 22.468], [2.518, 1.391, 22.851], [5.33, 8.387, 22.9], [4.85, 8.401, 17.678], [9.14, 1.388, 21.367], [1.127, 4.854, 18.794], [2.475, 3.143, 20.891], [7.728, 6.642, 20.881], [7.447, 6.59, 18.715], [1.018, 2.93, 17.099], [2.518, 8.39, 22.848], [3.89, 8.388, 21.377], [8.814, 8.41, 19.09], [10.058, 8.428, 17.404], [5.33, 4.888, 22.9], [7.769, 8.39, 22.836], [3.511, 6.808, 17.211], [2.184, 10.116, 18.782], [10.223, 1.419, 17.725], [0.076, 8.387, 22.896], [5.001, 3.138, 21.087], [1.076, 8.404, 19.011], [6.477, 10.137, 22.469], [9.141, 8.388, 21.366], [9.462, 8.38, 15.483], [6.337, 4.763, 18.603], [6.036, 6.809, 17.116], [5.002, 6.637, 21.085], [3.888, 4.888, 21.378], [2.475, 10.144, 20.892], [3.566, 4.436, 15.454], [0.806, 7.128, 14.308], [6.396, 1.567, 18.493], [7.944, 4.412, 11.644], [6.318, 8.413, 19.071], [7.734, 6.08, 14.649], [7.617, 10.032, 14.99], [3.615, 5.023, 19.177], [1.544, 3.634, 14.025]]}, "structure_after_r2SCAN": {"cell_angstrom": [10.5, 10.5, 28.0], "elements": "O O O O O O Si O Si Si Si O O O O O Si Si Si O O O O O O Si Si Si O O O Si O O O O Si O O O O Si O O O O Si Si O O Si Si O O Si O O O O O Si Si Si Si O O O Si O O O Si O O Hf O O Hf O Hf O O O Hf O Hf O O O O Hf O Hf Hf Hf Hf O O O O O O Hf O O O Hf O Hf O O O O Hf O O Hf Hf O O O Hf O O Hf O Hf O O O Hf Hf O O O Hf Hf O O O O Hf O O Ba O O O Ba Ba O Ba", "tags": "10111001101101000101001001100010000101111001000010001111001111100101010121112212222122111221211121121122211112112222121221122112211122122111222111111111", "positions_angstrom": [[7.848, 2.653, 9.66], [5.072, 6.774, 6.398], [5.761, 5.859, 9.718], [9.444, 6.311, 12.416], [1.458, 8.174, 11.739], [7.881, 7.636, 6.061], [1.552, 8.604, 6.403], [5.821, 8.329, 10.706], [4.2, 5.48, 9.72], [4.148, 9.952, 6.236], [8.41, 0.114, 11.492], [5.592, 4.576, 15.762], [2.979, 3.093, 6.305], [3.558, 2.095, 12.253], [3.766, 5.393, 8.128], [9.77, 1.144, 8.492], [4.413, 2.364, 6.536], [5.798, 8.983, 12.184], [8.202, 1.289, 8.896], [4.077, 4.069, 10.546], [1.189, 4.68, 7.887], [5.832, 3.13, 6.228], [1.895, 0.167, 12.065], [2.469, 7.542, 7.268], [9.342, 5.638, 5.339], [1.892, 6.661, 11.14], [3.456, 0.55, 11.767], [9.357, 4.074, 5.786], [6.7, 7.83, 8.252], [0.802, 9.751, 7.267], [3.437, 6.623, 10.575], [0.252, 5.694, 8.748], [4.373, 0.968, 5.688], [9.897, 6.681, 7.747], [2.63, 5.498, 5.805], [8.011, 6.853, 10.348], [3.447, 0.871, 8.69], [8.466, 1.696, 11.976], [0.738, 9.819, 9.799], [6.035, 2.565, 11.552], [1.118, 6.641, 9.71], [7.42, 2.819, 6.508], [1.883, 1.278, 8.506], [4.814, 4.144, 13.211], [0.444, 3.66, 5.698], [4.423, 2.023, 8.125], [1.805, 4.212, 6.43], [0.62, 0.262, 8.506], [7.172, 9.944, 12.243], [3.784, 10.035, 7.828], [9.432, 7.019, 6.207], [6.34, 7.835, 6.675], [4.534, 10.037, 12.41], [9.768, 4.991, 9.862], [6.582, 7.248, 9.756], [1.674, 5.627, 12.309], [8.34, 2.939, 5.1], [7.462, 1.465, 7.442], [5.917, 8.11, 13.489], [3.778, 0.526, 10.201], [4.612, 3.28, 11.861], [8.887, 5.678, 11.088], [4.469, 3.895, 14.817], [3.541, 6.37, 6.853], [8.438, 3.956, 7.184], [7.988, 0.045, 9.913], [2.795, 9.296, 5.53], [7.58, 2.888, 11.226], [5.598, 9.187, 6.11], [9.828, 9.924, 11.925], [0.24, 7.899, 5.664], [0.848, 9.622, 11.372], [7.041, 3.539, 20.648], [0.124, 10.613, 16.992], [1.504, 7.056, 18.519], [0.153, 7.133, 16.939], [7.04, 10.54, 20.648], [3.202, 1.786, 21.145], [9.792, 5.232, 15.163], [0.537, 7.035, 22.24], [7.084, 1.788, 22.605], [9.569, 7.037, 20.846], [9.568, 3.536, 20.848], [6.954, 3.61, 18.564], [1.831, 5.285, 22.616], [0.537, 3.535, 22.24], [0.436, 1.798, 18.954], [2.892, 10.439, 16.983], [8.178, 1.793, 19.058], [7.084, 5.287, 22.603], [5.791, 3.534, 22.234], [2.931, 8.792, 19.031], [8.454, 5.286, 21.132], [1.681, 3.519, 18.524], [4.092, 5.485, 17.087], [6.785, 10.556, 18.527], [-0.609, 1.785, 22.661], [8.285, 3.485, 17.057], [8.127, 10.733, 17.057], [4.645, 1.784, 22.666], [5.419, 10.378, 16.877], [4.345, 2.302, 15.18], [0.537, 10.534, 22.241], [-0.61, 5.286, 22.662], [1.791, 7.038, 20.659], [3.315, 3.503, 17.331], [9.55, 5.273, 17.115], [8.195, 5.282, 19.014], [4.095, 1.613, 17.132], [9.567, 10.535, 20.849], [8.11, 6.83, 16.995], [2.966, 1.652, 18.954], [4.315, 10.535, 20.853], [5.791, 7.034, 22.234], [1.832, 1.788, 22.617], [4.644, 8.784, 22.666], [4.2, 8.779, 17.463], [8.454, 1.786, 21.133], [0.483, 5.225, 18.592], [1.789, 3.54, 20.657], [7.042, 7.039, 20.647], [6.798, 6.99, 18.485], [0.407, 3.276, 16.868], [1.832, 8.787, 22.614], [3.204, 8.785, 21.143], [8.139, 8.794, 18.851], [9.43, 8.818, 17.176], [4.644, 5.285, 22.665], [7.083, 8.786, 22.602], [2.861, 7.181, 16.966], [1.521, 10.51, 18.549], [9.57, 1.806, 17.518], [-0.61, 8.784, 22.662], [4.315, 3.535, 20.853], [0.414, 8.806, 18.77], [5.791, 10.534, 22.235], [8.455, 8.785, 21.132], [8.992, 8.768, 15.238], [5.674, 5.168, 18.437], [5.39, 7.191, 16.914], [4.316, 7.034, 20.851], [3.202, 5.285, 21.144], [1.789, 10.541, 20.658], [3.176, 4.839, 15.163], [0.477, 7.386, 14.253], [5.734, 1.961, 18.276], [7.953, 4.386, 11.636], [5.643, 8.804, 18.868], [7.347, 6.204, 14.423], [7.004, 10.317, 14.845], [2.964, 5.412, 18.933], [1.038, 3.812, 14.048]]}, "run_times": ["melt and quench of 2 cells with the learned potential PET-MAD, 64 runs (152 atoms): 2,449 to 5,325 s each on 4 vCPUs (AMD EPYC, Intel Xeon).", "r²SCAN relaxation, 127 runs (152 atoms): 85 to 1,193 s each on 16 vCPUs (AMD EPYC, Intel Xeon).", "HSE06 single point, 4 runs (152 atoms): 328 to 542 s each on 16 vCPUs (AMD EPYC)."]}